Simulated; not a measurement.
{"formula": "CaAgAl", "space_group": "Imma", "property": "Bader charges", "method": {"name": "r²SCAN, with Bader's analysis of the density", "program": "our DFT code", "known_error": "In our tests on over 100 crystals, our DFT code's and VASP's mean charges of an element differed by 0.01 e in the median, and by about 0.3 e at most, in perchlorates, where our DFT code's match a calculation with all the electrons."}, "notes": ["A Bader charge is not an oxidation state: in a salt it's usually smaller, and in an alloy it also counts how the atoms share the space.", "Our own script averages the atoms' charges, and gives any maximum of the density on a bond between two like atoms of a non-metal or metalloid to those atoms.", "Electrons between the atoms, as in an electride, count as an atom's unless the density has a maximum there."], "values": {"mean_charges_e": {"Ca": 1.32, "Ag": -1.21, "Al": -0.11}, "mean_basin_volumes_Å3": {"Ca": 14.6, "Ag": 27.4, "Al": 21.4}}, "structure": {"cell": {"a": 5.588, "b": 5.776, "c": 7.861}, "sites": [["Ca", "4e", 0, 0.25, 0.6242], ["Ag", "4a", 0, 0, 0], ["Al", "4c", 0.25, 0.25, 0.25]], "relaxed_in": "r²SCAN", "starting_structure": "a calculated one from the Alexandria database"}, "ground_state": {"method": "r²SCAN", "program": "our DFT code", "energy_above_hull_meV_per_atom": 0, "magnetic_order": "none"}, "run_times": {"this_property": ["Our DFT code, r²SCAN single point with Bader charges (6 atoms, 9×9×9 k-mesh): 17 s on 4 vCPUs (AMD EPYC)."]}}